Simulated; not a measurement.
{"formula": "Ca4TiN4", "space_group": "P-1", "property": "point defect", "of": {"defect": "Li on Ca's site", "site": ["Ca", "2i", 0.2611, 0.7703, 0.5189]}, "method": {"name": "HSE06 supercell at one k-point, with the atoms held where r²SCAN left them after a search in PBEsol, and corrected for its size", "program": "VASP 6.6.1, with our DFT code for the band gap and the permittivities, and pydefect 0.10.1 for the correction", "known_error": "Only two deep acceptors' levels were checked, which were 0.06 and 0.13 eV deeper than measured; it binds localised holes less deeply than our study in r²SCAN, by up to 2 eV in the widest gaps."}, "notes": ["This Li has no valence electron left to give once the defect's charge is −1, so at +1 the further holes are on the host's atoms. Only the nearest neighbours are listed, so longer bonds may be left out.", "The remaining notes are on the crystal's structure and ground state.", "The gap in r²SCAN is typically 20 to 30% too narrow, by our tests."], "caution": "Some of these results are doubtful; see the notes after them.", "structure": {"cell": {"a": 5.972, "b": 6.009, "c": 8.957, "alpha": 71.69, "beta": 79.55, "gamma": 67.97}, "sites": [["Ca", "2i", 0.2287, 0.4204, 0.3231], ["Ca", "2i", 0.2358, 0.9543, 0.1063], ["Ca", "2i", 0.2611, 0.7703, 0.5189], ["Ca", "2i", 0.2706, 0.5191, 0.9274], ["Ti", "2i", 0.284, 0.1523, 0.7435], ["N", "2i", 0.0294, 0.2916, 0.8898], ["N", "2i", 0.1186, 0.1674, 0.5718], ["N", "2i", 0.482, 0.3649, 0.696], ["N", "2i", 0.487, 0.824, 0.8639]], "relaxed_in": "r²SCAN", "starting_structure": "a measured one from the Crystallography Open Database"}, "values": {"host_band_gap_eV": 2.48, "stable_charges": [1, -1], "further_charges_may_be_stable": true, "transition_levels": [{"charges": "+1/-1", "above_valence_band_eV": 0.43, "below_conduction_band_eV": 2.05}]}, "ground_state": {"method": "r²SCAN", "program": "our DFT code", "energy_above_hull_meV_per_atom": 0, "magnetic_order": "none"}, "notes_on_the_results": {"notes": ["Charges from +3 to −1 were calculated, in a supercell of 54 atoms whose images lie 9.8 Å apart. There, at one mean-value k-point, away from Γ, VASP relaxed 17 defect structures with PBEsol, and then, with r²SCAN, the best at each charge that the defect held. A relaxation stops, often at its first step in the second functional, once it is predicted to gain under 4 meV more in the first or 8 meV in the second, and that gain is counted. One that runs out of steps may have up to 50 meV left. The size correction (after Kumagai and Oba) uses a static permittivity of 14.0 to 18.1 by axis. Of three sites it is on the one that is lowest at a charge of −1, by 0.13 and 0.14 eV in PBEsol. Its other charges were started only there, and on another site its levels may differ. Of the four sites that Ca has, only three were calculated.", "VASP then ran HSE06 on three of the defect's structures and on the perfect cell, with the atoms held. Those are the states that were stable in r²SCAN or might become so, and the hybrid hasn't tested any other charge. The valence-band top is the perfect cell's highest level, moved by r²SCAN's step from its k-point to the true top, and the gap of 2.5 eV is HSE06's by our DFT code.", "As the Fermi level rises through the gap, the defect's charge goes from +1 to −1. (+1/−1) lies 0.43 eV above the valence-band top and 2.05 eV below the conduction-band bottom. It takes more than one electron at once, but there the charge 0 lies 0.02 eV higher, so near that a negative U isn't shown.", "Counting from the valence-band top, the study from r²SCAN's energies, in the same gap, has (+1/0) at 0.27 eV; (0/−1) at 0.42 eV. That study's energy at a charge of 0 isn't plain r²SCAN's, whose self-interaction tends to spread a carrier. The trapped hole's energy is taken from its orbital, as calculated in the same structure without that carrier.", "At a charge of −1, it has 3 N at 2.25 to 2.31 Å, where Ca had 4 N at 2.38 to 2.47 Å (of which 1 N is now 2.78 Å away). At a charge of +1, it has 4 N at 2.04 to 2.27 Å, where Ca had 4 N at 2.38 to 2.47 Å, and lies 0.4 Å off the site, and 2 N atoms have moved 1.0 to 1.1 Å towards the defect's site, and two N have formed a bond of 1.46 Å.", "With self-interaction taken out, the study in r²SCAN traps a hole 0.42 eV from the valence-band top, at a charge of 0. Methods can differ by half an eV or more on such a carrier, even on one structure.", "HSE06 often makes so wide a gap too narrow, by a few tenths of an eV or, in the widest, by over 2 eV, so levels may lie further from one edge or both than is given, and one just inside the true gap may be missed."]}, "run_times": {"this_property": ["Our DFT code, r²SCAN single point (18 atoms, 32 k-points): 10 s on 4 vCPUs (AMD EPYC).", "Our DFT code, HSE06 single point (18 atoms, 32 k-points): 2.0 min on 16 vCPUs (AMD EPYC).", "Our DFT code, r²SCAN single point with band energies (18 atoms, 75 k-points, bands at 4 k-points): 7 s on 16 vCPUs (AMD EPYC).", "Our DFT code, r²SCAN DFPT Γ-point phonons, permittivity and Born charges with their ground state (18 atoms, 60 k-points, further k-points of its own for the field's response): 84 s on 16 vCPUs (AMD EPYC).", "pydefect, finite-size charge corrections, 28 runs: 2 to 3 s each on 4 vCPUs, summing to 67 s.", "Its runs, timed or not, include those on the perfect crystal, and the semilocal search for the defect's structures."]}}